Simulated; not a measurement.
{"formula": "Sr6BiAl(BO3)6", "space_group": "R-3", "property": "surface energy and band edges", "of": {"face": "(1 0 -1 1)", "termination": "half a plane of AlO2, with O at 0.34 Å beneath it as cut"}, "method": {"name": "r²SCAN on a slab, with HSE06 for the band edges that are marked so", "program": "dft", "known_error": "In our tests on ten faces, ionisation energies were on average 0.4 eV off in HSE06 and 0.8 in r²SCAN, and up to 1.1 and 1.7 too low (MgO), and seven faces' affinities 0.3 and 0.4 eV off on average, and up to 0.9 and 1.2; the surface energy is untested."}, "notes": ["The band edges are the crystal's own, and leave out the face's states in the gap.", "The cut leaves half of one plane on each side, and a face that ends in a whole plane can have very different values.", "The cut breaks 22.8 Sr–O (2.58 to 2.86 Å), 3.5 Al–O (1.92 Å) and 1.8 B–O (1.38 Å) bonds per nm², for the two new faces together.", "The slab is bare and stoichiometric. A learned potential (PET-OMat) chose its cut and starting positions, from which r²SCAN relaxed it, with its middle held. A reconstruction may have been missed.", "The remaining notes are on the crystal's structure and ground state.", "With spin–orbit coupling a gap in r²SCAN is usually too narrow, so it needn't be nearer the real one than the gap without."], "caution": "Some of these results are doubtful; see the notes after them.", "values": {"surface_energy_J_per_m2": 1.25, "ionisation_energy_eV": 6.82, "electron_affinity_eV": 2.05, "ionisation_energy_hse06_eV": 7.39, "electron_affinity_hse06_eV": 1.82, "gap_at_face_eV": 2.61, "filled_surface_states_above_valence_top_eV": 1.16, "empty_surface_states_below_conduction_bottom_eV": 1.0, "tensile_surface_stress_averaged_over_directions_N_per_m": -0.1, "outer_atoms_move_out_from_slab_middle_A": {"O": {"least": -0.16, "greatest": 0.55}, "Al": -0.27}}, "structure": {"cell": {"a": 12.234, "c": 9.146}, "sites": [["Sr", "18f", 0.0419, 0.472, 0.3039], ["Bi", "3a", 0, 0, 0], ["Al", "3b", 0, 0, 0.5], ["B", "18f", 0.0572, 0.1914, 0.2471], ["O", "18f", 0.0073, 0.2619, 0.1965], ["O", "18f", 0.0322, 0.866, 0.1572], ["O", "18f", 0.0386, 0.1485, 0.3896]], "relaxed_in": "r²SCAN", "starting_structure": "a calculated one from the Materials Cloud three-dimensional crystals database, as copied in the data set Massive Atomic Diversity", "slab": {"atoms": 192, "thickness_A": 20.8, "surface_cell": {"a": 7.69, "b": 15.27, "gamma": 103.7}}}, "ground_state": {"method": "r²SCAN", "program": "dft", "energy_above_hull_meV_per_atom": 0, "magnetic_order": "none"}, "notes_on_the_results": {"notes": ["Relaxing moves O atoms by up to 1.7 Å, so the values are of a face that has rearranged, and may no longer end as it was cut.", "The face's states suggest that broken B–O bonds are left dangling, and a face that rebonds can have a far lower energy and other band edges.", "The values leave out spin–orbit coupling, which takes the crystal's gap from 4.77 to 3.72 eV, and can move both band edges.", "Another cut of this face, which the learned potential puts about as low or lower, wasn't calculated to the end or failed a check.", "The remaining notes are on the crystal's structure and ground state.", "Without spin–orbit coupling, a wide gap in r²SCAN of an oxide of Bi is typically within about 10% of the measured edge of absorption."]}, "run_times": {"this_property": ["The learned potential PET-OMat, first guess at the structure, which DFT may not use (32 atoms): 13 s on 4 vCPUs (AMD EPYC).", "The learned potential PET-OMat, screening and relaxations of candidate slabs, 5 runs: from 11 s (at most 128 atoms) to 16 min (at most 128 atoms, 12 faces) on 16 vCPUs, summing to 47 min.", "r²SCAN relaxation in a fixed cell, 6 runs (cell with vacuum): from 1.9 min (160 atoms, 3 k-points, 8 steps) to 6.5 min (256 atoms, 3 k-points, 14 steps) on 16 vCPUs (AMD EPYC), summing to 21 min.", "r²SCAN single point, 12 runs: from 24 s (64 atoms, 24 k-points) to 6.6 min (96 atoms, 64 k-points, cell with vacuum) on 16 vCPUs, summing to 22 min.", "r²SCAN single point, 3 runs (32 atoms): from 30 s (30 k-points) to 46 s (48 k-points) on 4 vCPUs (AMD EPYC), summing to 1.8 min.", "r²SCAN single point with band energies, 3 runs (cell with vacuum): from 5.0 min (256 atoms, 3 k-points, bands at 11 k-points) to 5.5 min (192 atoms, 6 k-points, bands at 14 k-points) on 16 vCPUs (AMD EPYC), summing to 16 min.", "r²SCAN single point with band energies (32 atoms, 3×3×3 k-mesh, bands at 1 k-point): 18 s on 4 vCPUs (AMD EPYC).", "HSE06 single point with band energies (32 atoms, 3×3×3 k-mesh, bands at 3 k-points): 43 s on 16 vCPUs (AMD EPYC).", "HSE06 single point, 2 runs (128 atoms, 2 k-points, cell with vacuum): 18 to 31 min each on 32 vCPUs (AMD EPYC).", "Together these used 55 vCPU-hours.", "These runs were for 4 cuts of its faces together."]}}